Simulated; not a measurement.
{"formula": "La2CS", "space_group": "R-3m", "property": "relaxed structure and formation energy", "method": {"name": "r²SCAN", "program": "dft", "known_error": "On compounds other than oxides and halides in our tests, it missed measured formation enthalpies by 0.06 eV per atom and volumes by 1.6% on average. Its competing phases and elements may have used any of our builds. Put on one zero, their energies agreed within 0.13 meV per atom in nine of ten, but about one magnetic run in fifty ended in another state."}, "notes": ["A learned potential took the relaxation's first steps, and DFT finished it. No distortion of lower symmetry was looked for, except any that an order of spins or orbitals brings, so the crystal may be unstable against one.", "The hull is built from a list of measured and predicted phases of these elements, in the same method. Most of those were relaxed by a learned potential and then loosely by DFT, which in a few left the potential's cell as it was.", "Our list of phases has no other structure of this formula, so none was compared."], "caution": "Some of these results are doubtful; see the notes after them.", "values": {"formation_energy_eV_per_atom": -1.314, "energy_above_hull_meV_per_atom": 70, "cohesive_energy_eV_per_atom": 5.92, "band_gap_eV": 0.0, "states_at_fermi_level_per_eV_per_atom": 0.07, "unenhanced_sommerfeld_coefficient_mJ_per_K2_per_mol_of_atoms": 0.17, "density_g_per_cm3": 5.65, "volume_Å3_per_atom": 23.65, "magnetic_order": "none", "dimensions_of_bonding": 3, "is_polar": false, "nearest_neighbours_Å": {"La–C": 2.74, "La–S": 3.02}, "neighbours": {"La": "3 C at 2.74 Å, 3 S at 3.02 Å and 9 La (3 at 3.74 and 6 at 4.00 Å) [LaC₃S₃ octahedron, angles 83 to 94°]", "C": "6 La at 2.74 Å", "S": "6 La at 3.02 Å"}, "lowest_mixture_of_other_formulas": [{"formula": "La6CS5", "space_group": "C2/m", "share_of_atoms": 0.429, "formation_energy_eV_per_atom": -2.09, "structure_is_from": "Alexandria"}, {"formula": "La2C2S", "space_group": "C2/m", "share_of_atoms": 0.357, "formation_energy_eV_per_atom": -1.233, "structure_is_from": "our own calculations"}, {"formula": "La2C", "space_group": "R-3m", "share_of_atoms": 0.214, "formation_energy_eV_per_atom": -0.223, "structure_is_by_analogy": true}], "energy_above_that_mixture_meV_per_atom": 70}, "structure": {"cell": {"a": 4, "c": 20.478}, "sites": [["La", "6c", 0, 0, 0.2615], ["C", "3a", 0, 0, 0], ["S", "3b", 0, 0, 0.5]], "relaxed_in": "r²SCAN", "before_relaxation": {"source": "a guess, made by putting other elements into a known structure and scaling its cell", "space_group": "R-3m", "cell": {"a": 3.949, "c": 20.239}, "sites": [["La", "6c", 0, 0, 0.2627], ["C", "3a", 0, 0, 0], ["S", "3b", 0, 0, 0.5]]}}, "notes_on_the_results": {"notes": ["The states at the Fermi level are averaged over about 0.1 eV. Its bands overlap so little that this average may be what gives it most of them, so they and the Sommerfeld coefficient are only rough.", "Through its 3 C and 3 S, La shares edges with 12 La, and corners with 6 La (La–C/S–La 180°).", "The formation energy is relative to double hcp La, graphite and orthorhombic S₈.", "No lower state came from starting with parallel spins.", "It has no gap, as the valence and conduction bands overlap, by at least 0.04 eV.", "Its bands, in r²SCAN, touch or overlap only slightly, and that functional can close a real gap."]}, "run_times": {"relaxation_and_ground_state": ["The learned potential PET-MAD, first guess at the structure, which DFT may not use (4 atoms): 12 s on 4 vCPUs (AMD EPYC).", "r²SCAN single point, 5 runs (4 atoms): from 5 s (392 k-points, light settings) to 7 s (392 k-points, spin-polarised, light settings) on 4 vCPUs (AMD EPYC), summing to 32 s.", "r²SCAN relaxation (4 atoms, 242 k-points, 5 steps): 11 s on 4 vCPUs (AMD EPYC).", "r²SCAN relaxation (4 atoms, 2,704 k-points, 4 steps): 15 s on 16 vCPUs (AMD EPYC).", "r²SCAN single point with band energies, 3 runs (4 atoms, 500 k-points): from 7 s (bands at 15 k-points) to 9 s (bands at 215 k-points) on 4 vCPUs (AMD EPYC), summing to 24 s.", "r²SCAN single point with band energies (4 atoms, 500 k-points, bands at 840 k-points): 10 s on 16 vCPUs (AMD EPYC).", "Together these used 12 vCPU-minutes."]}}